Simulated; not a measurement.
{"formula": "Bi6Cu3S10I", "space_group": "Pnma", "property": "relaxed structure and ground state", "method": {"name": "PBEsol", "program": "VASP 6.6.1", "in_general": "The crystal is relaxed with density functional theory in VASP, a plane-wave PAW code, using PBEsol, a GGA functional, with spin. DFT starts from a learned potential's guess (PET-MAD or PET-OMat) where that lies near the starting structure, and from the starting structure too where the guess goes far. A few collinear magnetic orders are tried wherever a moment survives, and the relaxation keeps the starting symmetry unless such an order lowers it. All this is at 0 K, for perfectly ordered crystals, without zero-point energy, spin–orbit coupling, a Hubbard U or long-range dispersion forces. VASP gives the energies, forces and stresses, and our own optimiser moves the atoms and the cell, with the stress corrected for the finite cutoff.", "caveats": ["Spin–orbit coupling, which is left out, may narrow or close this gap. In our tests on 266 insulators with bismuth, pooled over methods from PBE and r²SCAN to hybrids and G₀W₀, it took 0.45 eV off the gap in the median, and up to 1.7."]}, "values": {"volume_Å3_per_atom": 23.15, "density_g_per_cm3": 6.79, "formation_energy_eV_per_atom": -0.345, "band_gap_eV": 0.54, "least_direct_gap_eV": 0.55, "magnetic_order": "none"}, "structure": {"cell": {"a": 17.258, "b": 3.962, "c": 27.086}, "sites": [["Bi", "4c", 0.0095, 0.25, 0.1475], ["Bi", "4c", 0.135, 0.25, 0.7408], ["Bi", "4c", 0.2458, 0.25, 0.3471], ["Bi", "4c", 0.3373, 0.25, 0.0741], ["Bi", "4c", 0.3991, 0.25, 0.506], ["Bi", "4c", 0.4533, 0.25, 0.9367], ["Cu", "4c", 0.0576, 0.25, 0.3118], ["Cu", "4c", 0.3175, 0.25, 0.6137], ["Cu", "4c", 0.3409, 0.25, 0.7518], ["S", "4c", 0.0305, 0.25, 0.9456], ["S", "4c", 0.0843, 0.25, 0.5124], ["S", "4c", 0.1362, 0.25, 0.0779], ["S", "4c", 0.1419, 0.25, 0.8385], ["S", "4c", 0.1942, 0.25, 0.6366], ["S", "4c", 0.2385, 0.25, 0.2502], ["S", "4c", 0.377, 0.25, 0.8327], ["S", "4c", 0.4, 0.25, 0.679], ["S", "4c", 0.4734, 0.25, 0.2513], ["S", "4c", 0.4781, 0.25, 0.1166], ["I", "4c", 0.2508, 0.25, 0.9546]], "relaxed_in": "PBEsol", "starting_structure": "a measured one from the Crystallography Open Database", "before_relaxation": {"space_group": "Pnma", "cell": {"a": 17.476, "b": 4.008, "c": 27.391}, "sites": [["Bi", "4c", 0.0088, 0.25, 0.1457], ["Bi", "4c", 0.136, 0.25, 0.7421], ["Bi", "4c", 0.2433, 0.25, 0.345], ["Bi", "4c", 0.336, 0.25, 0.0738], ["Bi", "4c", 0.3998, 0.25, 0.5067], ["Bi", "4c", 0.4566, 0.25, 0.9375], ["Cu", "4c", 0.0509, 0.25, 0.3115], ["Cu", "4c", 0.3174, 0.25, 0.6191], ["Cu", "4c", 0.3503, 0.25, 0.7523], ["S", "4c", 0.0297, 0.25, 0.9464], ["S", "4c", 0.0836, 0.25, 0.5116], ["S", "4c", 0.1372, 0.25, 0.0764], ["S", "4c", 0.1425, 0.25, 0.8371], ["S", "4c", 0.1929, 0.25, 0.635], ["S", "4c", 0.24, 0.25, 0.2498], ["S", "4c", 0.3757, 0.25, 0.834], ["S", "4c", 0.4068, 0.25, 0.679], ["S", "4c", 0.4705, 0.25, 0.2522], ["S", "4c", 0.4746, 0.25, 0.1147], ["I", "4c", 0.2506, 0.25, 0.9546]]}}, "measured": ["Measured at an unlisted temperature: a = 17.476 Å, b = 4.008 Å and c = 27.391 Å (Liang et al., Journal of Solid State Chemistry, 2015; COD 1561613). The relaxed volume is 3.5% smaller. In the measured cell, the relaxed fractional coordinates put every atom within 0.17 Å of its measured place."], "notes_on_the_results": {"notes": ["Relaxed Bi₆Cu₃S₁₀I: space group Pnma, 80 atoms in the primitive cell, 23.15 Å³ per atom, 6.79 g/cm³", "Neighbours: Bi1 has 8 S (4 at 2.66 to 2.89 and 4 at 3.28 to 3.30 Å). Bi2 has 6 S at 2.65 to 3.00 Å [BiS₆ octahedron, uneven bonds, angles 80 to 109°]. Bi3 and Bi5 have 5 S at 2.62 to 2.93 Å, 1 Cu at 3.24 to 3.39 Å and 2 I at 3.52 to 3.54 Å. Bi4 has 5 S (2 at 2.66, 1 at 2.69 and 2 at 2.92 Å), 2 Cu at 3.49 Å and 1 I at 3.57 Å [1 more S at 3.47 Å]. Bi6 has 6 S at 2.65 to 3.11 Å and 1 I at 3.53 Å. Cu1 and Cu3 have 4 S at 2.22 to 2.41 Å [CuS₄, with angles of 95 to 137°]. Cu2 has 4 S (1 at 2.22, 1 at 2.27 and 2 at 2.35 Å) and 1 Bi at 3.24 Å [CuS₄, with angles of 96, 113, 115 and 116°]. S1 and S4 have 5 Bi (3 at 2.62 to 2.84 and 2 at 3.28 to 3.30 Å). S2 has 5 Bi (1 at 2.65 and 4 at 2.92 Å). S3 has 2 Cu at 2.35 Å (115° apart) and 3 Bi (2 at 2.84 and 1 at 2.89 Å). S5 has 1 Cu at 2.22 Å and 3 Bi (2 at 2.66 and 1 at 3.00 Å). S6 has 2 Cu at 2.41 Å and 3 Bi (1 at 2.63 and 2 at 2.96 Å). S7 has 3 Cu (1 at 2.28 and 2 at 2.35 Å) and 3 Bi (2 at 2.93 and 1 at 3.11 Å). S8 has 2 Cu at 2.22 and 2.27 Å (114° apart) and 2 Bi at 2.66 Å. S9 and S10 have 1 Cu at 2.24 to 2.37 Å and 3 Bi at 2.69 to 2.81 Å. I has 6 Bi at 3.52 to 3.57 Å. The shortest Cu–Cu distance is 3.10 Å and Bi–Bi 3.96 Å.", "Formation energy: −0.345 eV per atom, from rhombohedral Bi (space group R-3m), fcc Cu (space group Fm-3m), orthorhombic S₈ (space group Fddd) and solid I₂ (space group Cmce).", "Magnetism: no moments survive from a start with parallel spins.", "Band gap (PBEsol): 0.54 eV, indirect, from a point near k = (0.28, 0, 0) to Γ. At their nearest, the two edges' k-points lie 0.10 Å⁻¹ apart. The least direct gap is 0.55 eV, at Γ. Spin–orbit coupling, which is left out, may narrow or close this gap. In our tests on 266 insulators with bismuth, pooled over methods from PBE and r²SCAN to hybrids and G₀W₀, it took 0.45 eV off the gap in the median, and up to 1.7. Here k is in the reciprocal axes of the conventional cell."]}, "run_times": {"this_calculation": ["The learned potential PET-MAD, first guess at the structure, which DFT may not use (80 atoms): 14 s on 4 vCPUs (AMD EPYC).", "VASP, PBEsol single point, 2 runs (80 atoms): 31 min (5 k-points, spin-polarised, light settings) and 91 min (32 k-points) on 32 vCPUs (Intel Xeon).", "The learned potential PET-OMat, finite-difference Hessian to precondition DFT's relaxation, 2 runs (80 atoms): 18 to 48 s each on 4 vCPUs.", "VASP, PBEsol relaxation, 2 runs (80 atoms): 2.4 h (12 k-points, 5 steps) and 4.2 h (8 k-points, 7 steps) on 32 vCPUs.", "VASP, PBEsol single point with band energies (80 atoms, 12 k-points, bands at 51 k-points): 3.2 h on 32 vCPUs (Intel Xeon).", "Together these used 376 vCPU-hours."]}}